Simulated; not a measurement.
{"material": "amorphous Sn₅₈In₂₄Ga₁₈ oxide", "nominal_atomic_percent": {"Ga": 6.45, "In": 8.6, "O": 64.16, "Sn": 20.79}, "how_its_cells_were_made": "The learned potential PET-MAD-S 1.6 cooled 6 melts of about 101 atoms (starting temperature 3400 to 4200 K) at 74 to 93 K/ps, with its pressure corrected to DFT's, to 45% of their starting temperature, and then to 300 K in a few ps. VASP, in r²SCAN+rVV10 without spin, then relaxed each glass's atoms and volume at 0 K. Springs kept the hot anions from pairing. So fast a quench leaves more disorder than a real glass has, and the composition may really crystallise or unmix.", "cell": "Number 6 of 6. One cell's values scatter about the glass's.", "atoms_in_the_cell": {"Ga": 7, "In": 9, "O": 66, "Sn": 21}, "structure": {"method": "A learned potential's quench, last relaxed in r²SCAN+rVV10 by our DFT code.", "cubic_cell_side_angstrom": 11.032, "positions_angstrom": {"Ga": [[1.28, 3.92, 6.95], [9.44, 9.85, 5.5], [10.86, 6.55, 5.94], [0.9, 9.46, 6.89], [0.43, 6.68, 9.41], [0.69, 0.05, 2.87], [6.55, 0.53, 1.33]], "In": [[2.4, 5.36, 1.73], [5.89, 9.66, 4.28], [3.56, 9.99, 1.56], [10.68, 3.36, 3.98], [4.98, 0.87, 9.65], [7.11, 0.83, 6.68], [8.52, 7.94, 0.02], [7.35, 3.22, 9.94], [5.82, 9.32, 7.88]], "O": [[5.93, 4.8, 3.16], [8.32, 2.23, 7.97], [5.24, 2.86, 10.6], [10.25, 10.34, 3.91], [1.49, 9.28, 2.6], [6.68, 10.04, 2.43], [9.12, 2.86, 5.35], [7.68, 4.71, 8.42], [2.3, 6.82, 9.66], [5.14, 5.29, 9.38], [8.41, 9.96, 0.51], [9.13, 5.91, 6.37], [4.41, 8.2, 0.23], [0.78, 6.37, 7.51], [2.35, 2.48, 6.59], [2.28, 0.63, 1.97], [3.29, 6.57, 3.19], [4.6, 7.51, 8.18], [4.0, 9.32, 3.45], [1.68, 4.18, 0.08], [6.1, 2.03, 2.48], [2.09, 8.66, 7.95], [10.74, 10.71, 1.32], [10.45, 0.47, 9.74], [2.09, 9.65, 10.99], [9.45, 5.68, 1.15], [2.87, 2.02, 9.99], [6.84, 4.52, 0.62], [0.72, 0.28, 7.06], [7.37, 1.3, 10.89], [8.67, 3.59, 2.88], [6.4, 2.56, 5.55], [8.79, 6.22, 3.76], [6.93, 7.28, 9.78], [7.07, 7.08, 1.42], [6.23, 5.6, 6.1], [0.39, 4.67, 5.52], [10.49, 5.22, 9.65], [5.67, 10.32, 6.14], [10.77, 3.12, 7.68], [3.76, 4.36, 5.17], [0.57, 7.19, 4.33], [3.31, 7.14, 5.68], [7.68, 0.36, 4.63], [10.46, 8.51, 6.38], [7.23, 7.85, 7.16], [8.19, 8.83, 4.57], [0.75, 1.52, 4.11], [9.78, 8.26, 1.95], [1.87, 9.81, 5.31], [8.59, 0.97, 2.23], [4.87, 0.21, 0.61], [4.28, 5.29, 0.81], [1.0, 6.95, 1.3], [6.61, 0.09, 8.58], [3.28, 3.28, 2.08], [0.09, 2.33, 1.18], [10.52, 8.11, 10.2], [4.83, 2.58, 7.98], [3.88, 1.08, 4.98], [9.05, 10.89, 6.93], [5.99, 7.46, 4.29], [9.28, 2.96, 10.62], [4.14, 10.17, 8.89], [2.73, 4.69, 7.92], [0.43, 4.7, 2.58]], "Sn": [[10.13, 1.17, 7.98], [10.58, 6.55, 2.7], [2.43, 8.21, 4.09], [7.63, 2.17, 3.87], [2.02, 0.83, 5.52], [6.38, 6.22, 8.06], [5.2, 3.59, 1.57], [4.43, 2.71, 5.98], [7.74, 5.31, 2.25], [3.21, 8.66, 9.71], [10.65, 4.2, 0.3], [5.59, 6.57, 0.11], [8.72, 9.96, 2.61], [0.46, 8.88, 0.81], [9.41, 0.99, 0.31], [8.97, 3.96, 7.04], [2.8, 6.73, 7.56], [2.08, 2.23, 0.81], [7.66, 7.02, 5.34], [4.73, 5.92, 4.53], [3.82, 3.72, 9.34]]}}, "density": {"method": "The volume that VASP's r²SCAN+rVV10 gave after the learned potential's quench.", "known_error": "It was 4% from the measured density (root mean square) in 45 oxide glasses and dense films.", "g_per_cm3": 6.27}, "thermal_conductivity": {"method": "Calculated by the harmonic theory of Allen and Feldman, in r²SCAN+rVV10 without spin, by our plane-wave PAW DFT code. That relaxed the cell's atoms again at its volume, to 0.003 eV/Å, and found its force constants by perturbation theory, at 500 eV and Γ. They were interpolated to 4×4×4 wavevectors, with the long-ranged forces of the Born charges. A mode's diffusivity sums its couplings to the others by the heat flux, and we gave that sum's delta function a Gaussian's standard deviation of 1 meV, which is four spacings of the lower half of the modes. The modes have Bose–Einstein statistics, and the structure is frozen at every temperature. Anharmonicity, the long free paths of sound waves, any electrons' heat and a film's interfaces are left out.", "known_error": "It usually reads low, and it failed its check on films. For about 55 bulk oxide glasses at room temperature, it gave a median 0.8 of the measured value, and 0.65 to 1.1 for eight in ten. About a quarter of those were measured as diffusivities, which we multiplied by our own heat capacities. For 19 oxide and nitride films the median was 0.8 too, but that range was 0.5 to 1.6, and it predicted the changes between one laboratory's films no better than assuming none. In–Zn and In–Ga–Zn oxides read 0.45 to 0.75, and no oxide of Hf or Zr could be checked. Other temperatures are nearly unchecked, and the cold values can be much lower still, as Si₃N₄'s was at 100 K.", "at_300_k_w_per_m_k": 0.727, "along_x_y_and_z_at_300_k_w_per_m_k": [0.766, 0.746, 0.669], "by_temperature_w_per_m_k": {"100 K": 0.391, "150 K": 0.521, "200 K": 0.614, "250 K": 0.68, "300 K": 0.727, "400 K": 0.784, "500 K": 0.816, "600 K": 0.835}}, "dielectric_response": {"method": "Perturbation theory in r²SCAN+rVV10 by our DFT code, on a shifted 2×2×2 mesh, with the ions' part from the harmonic modes at Γ. One soft mode can dominate that part in a cell.", "known_error": "These weren't themselves checked against measurements. In 356 oxide cells both constants were a median 2% above those of a method in VASP, whose static constant erred by about 25% against measured oxides. That one was 1.6 to 1.8 times too high for five of nine films with much La or Zr, and only 0.4 to 0.6 of the four highest measured constants, those of Nb₂O₅, SrTa₂O₆, LaLuO₃ and a bismuth borate.", "electronic_dielectric_constant": 4.12, "static_dielectric_constant": 12.8, "mean_born_charges_e": {"Ga": 3.02, "In": 3.33, "O": -2.05, "Sn": 4.01}}, "run_times": ["r²SCAN+rVV10 relaxation, perturbation theory with a field and Allen–Feldman sums in our DFT code (103 atoms): 648 s on 16 vCPUs (AMD EPYC)."]}